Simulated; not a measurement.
{"formula": "La2NiPdAs2", "space_group": "P-6m2", "property": "optical response and colour of a metal", "method": {"name": "r²SCAN", "program": "dft", "known_error": "In our tests on 21 metals, its reflectance near 633 nm missed the measured one by 4 percentage points in the median, but by 19 to 28 in copper, TiN and AuAl₂, and in an earlier test by 38 in VN."}, "notes": ["The spectrum is that of independent particles, without local fields or spin–orbit coupling. The free electrons' damping isn't calculated, but taken as 0.1 eV. The transitions between bands are smeared by 0.1 eV, and their lifetimes, which would smooth peaks and dips, are left out.", "A reflectance is a flat surface's at normal incidence, and the colour is that of its mirror reflection in daylight. They and ε are means over polarisations. The film is free-standing and has that mean ε, and the sunlight is AM1.5G. The sphere is far smaller than the wavelength, and a value for a range is a mean over photon energy.", "r²SCAN misplaces the f levels of La, so the transitions from or to them are unreliable.", "The lowest plasmon is taken as the first energy at which ε₁ rises through zero with an ε₂ under 2, or under 5 if that zero is sharp. The strongest peak of energy loss can lie far higher. Over 8 eV ε₁ often grazes zero, so the plasmon can be many eV wide, and another zero could have counted. Its energy hasn't been tested against measurement."], "structure": {"cell": {"a": 4.294, "c": 8.108}, "sites": [["La", "2g", 0, 0, 0.2466], ["Ni", "1c", "1/3", "2/3", 0], ["Pd", "1f", "2/3", "1/3", 0.5], ["As", "1d", "1/3", "2/3", 0.5], ["As", "1e", "2/3", "1/3", 0]], "relaxed_in": "r²SCAN", "starting_structure": "a calculated one from the Open Quantum Materials Database"}, "values": {"unscreened_plasma_energy_of_free_electrons_eV": 1.92, "least_unscreened_plasma_energy_over_polarisations_eV": 0.91, "polarisation_of_plasmon_and_onset": "across c", "lowest_plasmon_eV": 13.92, "interband_onset_eV": null, "reflectance_percent": {"450 nm": 37, "550 nm": 47, "633 nm": 46, "650 nm": 45}, "permittivity_at_633_nm": {"ε1": 9.3, "ε2": 17}, "interband_ε2": {"0.5 eV": 1.9, "0.75 eV": 2.3, "1 eV": 8.3, "1.25 eV": 26, "1.5 eV": 19, "2 eV": 18, "3 eV": 11, "5 eV": 8.8}, "colour_CIELAB": {"L*": 73, "a*": -1, "b*": 9, "C*": 9}, "sunlight_absorbed_by_an_opaque_piece_percent": 55, "daylight_through_a_10_nm_film_percent": 29, "width_of_hyperbolic_range_eV": 0.15, "absorption_of_a_small_sphere_in_water_um2_per_um3": {"400 to 700 nm": 14, "700 to 1350 nm": 3.8}, "mean_interband_ε2_from_800_to_2500_nm": 12}, "ground_state": {"method": "r²SCAN", "program": "dft", "energy_above_hull_meV_per_atom": 48, "magnetic_order": "none"}, "notes_on_the_results": {"notes": ["The free electrons' plasma energy is 1.92 eV (2.3 across c and 0.9 along c). The plasmon is given for light polarised across c, where the crystal conducts best. That polarisation's ε₁ first rises through zero at 0.51 eV, but with an ε₂ of 5.4 that is too damped to count as a plasmon. The lowest zero that is sharp, or has little loss, is the plasmon at 13.92 eV.", "Up to 8 eV, the mean ε₂ of the transitions between bands has local peaks of 27 at 1.3 eV and 10 at 5.6 eV. For light polarised across c, the ε₂ of the transitions between bands is already over 1 at 0.3 eV, the lowest energy that is looked at, so no onset is given. A clear window, in which it stays under 1 just above the plasmon, is looked for only where the plasmon lies under 5 eV.", "The absorption of a small sphere of it in water has no strong, clear peak between 0.5 and 5 eV, but rises to 44 μm² per μm³ by 5 eV. The sphere's plasmon needs ε₁ near −3.5 and a small ε₂.", "From 0.3 eV, the lowest energy that is looked at, to 0.45 eV the crystal is hyperbolic: ε₁ is negative for one polarisation and positive for another, and in both larger in size than ε₂. The loss matters least at 0.40 eV, where ε is −18 + 13i across c and 16 + 5.6i along c. Its upper end is set by the negative ε₁, and just beyond it ε is −7.0 + 7.2i across c."]}, "run_times": {"this_property": ["r²SCAN single point with independent-particle optics (6 atoms, 600 k-points, 117 bands, k·p interpolation between the k-points): 80 s on 4 vCPUs (AMD EPYC)."]}}